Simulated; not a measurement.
{"material": "amorphous Ga₉₄In₆ oxide", "family": "amorphous oxide semiconductors", "design": {"base": "Ga", "second": "In", "second_percent": 6, "third": null, "third_percent": 0, "fourth": null, "fourth_percent": 0}, "nominal_atomic_percent": {"Ga": 37.6, "In": 2.4, "O": 60.0}, "method": "One cell of this glass, which learned potentials quenched from the melt and DFT then relaxed. One cell's values scatter about the glass's. Springs kept the hot anions from pairing. So fast a quench leaves more disorder than a real glass has, and the composition may really crystallise or unmix. VASP then calculated the cells in r²SCAN+rVV10 at one k-point, without spin. A cell counts as relaxed if no force is over 0.15 eV/Å. A learned potential proposes how the ions follow a strain or a field, and directions in which it slides are pinned. That can leave one cell's modulus a fifth too high. The moduli are Voigt's averages, an upper bound. Neighbours are counted within 1.32 times the cation's usual distance to its three nearest anions, and their means are over the cations. The mean bond length averages each kind of bond's median. The formation energy is from the elements' crystals and molecules, whose runs had their own cutoff and k-meshes, with no correction. The electrons' responses are plain r²SCAN's. The spectrum is of independent electrons on a finer mesh, with the empty bands raised by HSE06's shift. Tauc's line is fitted where α is 30,000 to 200,000 per cm, and no gap is given where it ends well below the cells' lowest transitions. The index is at 633 nm, from ε∞ in a finite field, with that spectrum's dispersion.", "check_against_measurements": {"summary": "Against measurements on dense films and bulk glasses of oxides and oxynitrides, this method's mean error, and its root-mean-square error in a change, were: density 1% low and 5% (45 cases); Young's modulus 18% low and 21% (29 cases); index 1% high and 3% (34 cases); dielectric constant κ 3% low and 37% (76 cases); Tauc gap 13% low and 23% (31 cases, and 1 with no value). Over amorphous materials of all sorts, they were 1% high and 2% for 50 bond lengths, and 1% high and 13% for 53 coordination numbers. No formation energy or thermal conductivity was compared.", "properties": {"density": {"bar": "met", "least_change_taken_as_resolved": "12%"}, "Young's modulus": {"bar": "missed, with an error in a change of 21% (23% among films), against a bar of 11% and 64% for predicting no change", "least_change_taken_as_resolved": "26%"}, "refractive index": {"bar": "missed, with an error in a change of 4.1% among films, against a bar of 3.5% and 19% for predicting no change", "least_change_taken_as_resolved": "7%"}, "dielectric constant κ": {"bar": "missed, with an error in a change of 37% (45% among films), against a bar of 15% and 90% for predicting no change", "least_change_taken_as_resolved": "57%"}, "mean bond length": {"bar": "missed, with an error in a change of 2.7% among films, against a bar of 2% and 22% for predicting no change", "least_change_taken_as_resolved": "4%"}, "mean coordination number": {"bar": "missed, with an error in a change of 13% (15% among films), against a bar of 10% and 69% for predicting no change", "least_change_taken_as_resolved": "17%"}}}, "atoms_in_the_cell": {"Ga": 38, "In": 2, "O": 60}, "density_g_per_cm3": 5.16, "youngs_modulus_gpa": 101.662, "mean_coordination": 4.55, "mean_bond_length_angstrom": 1.897, "formation_energy_ev_per_atom": -1.987, "bulk_modulus_gpa": 96.295, "shear_modulus_gpa": 38.391, "failures": [], "structure_from_the_learned_potential": {"cubic_cell_side_angstrom": 10.739, "positions_angstrom": {"Ga": [[3.421, 2.455, 2.613], [6.96, 6.297, 0.848], [4.831, 7.687, 2.221], [10.074, 3.671, 9.608], [0.212, 10.123, 8.491], [0.65, 6.231, 9.241], [7.984, 10.623, 4.774], [2.737, 0.301, 0.261], [8.893, 4.84, 4.306], [9.414, 1.739, 2.987], [0.528, 0.641, 5.507], [0.03, 6.303, 6.48], [5.136, 9.18, 5.043], [3.374, 9.731, 7.878], [8.088, 0.642, 8.14], [3.333, 5.523, 7.588], [1.898, 8.526, 5.884], [2.642, 3.171, 5.288], [5.614, 9.469, 10.331], [4.189, 4.442, 10.508], [8.534, 9.935, 1.943], [3.353, 7.576, 10.489], [10.086, 4.56, 1.523], [5.179, 1.585, 9.312], [5.42, 1.713, 4.532], [7.391, 3.674, 0.159], [7.054, 3.09, 6.939], [6.258, 6.263, 6.282], [7.706, 7.375, 3.928], [8.417, 8.657, 9.867], [8.646, 8.437, 6.952], [10.354, 3.088, 6.605], [6.307, 1.0, 1.539], [10.614, 1.088, 0.079], [0.565, 8.678, 0.67], [2.513, 5.15, 2.276], [8.015, 5.785, 8.538], [0.295, 7.052, 3.495]], "In": [[2.274, 2.286, 8.372], [2.393, 9.8, 2.945]], "O": [[9.593, 3.542, 3.159], [8.76, 2.312, 7.023], [8.346, 9.161, 3.628], [9.365, 8.752, 0.717], [3.717, 0.748, 8.183], [3.575, 1.71, 4.646], [6.775, 9.981, 1.184], [10.048, 0.447, 1.777], [1.45, 9.985, 4.794], [4.139, 3.076, 9.322], [10.088, 4.724, 5.728], [1.426, 7.467, 10.323], [6.765, 4.809, 7.469], [6.436, 7.951, 5.203], [4.245, 8.918, 3.426], [0.734, 5.516, 2.431], [2.972, 3.76, 6.963], [2.827, 9.259, 0.905], [0.815, 10.153, 10.306], [0.754, 8.512, 2.494], [7.111, 9.813, 9.238], [0.457, 3.409, 8.218], [3.485, 5.837, 9.503], [6.54, 7.023, 2.482], [5.248, 7.806, 0.409], [9.677, 8.752, 8.52], [4.666, 0.4, 10.719], [8.309, 4.054, 9.344], [1.67, 1.694, 10.299], [7.73, 0.966, 2.873], [8.282, 10.229, 6.617], [7.367, 5.665, 4.828], [8.236, 4.89, 1.302], [3.707, 9.109, 6.161], [9.637, 0.836, 4.619], [5.21, 1.948, 2.648], [3.201, 3.795, 1.198], [6.665, 2.037, 0.058], [5.916, 4.865, 0.236], [4.147, 8.798, 9.213], [2.485, 0.952, 2.058], [6.51, 2.916, 5.234], [1.566, 6.189, 7.605], [1.62, 9.059, 7.654], [6.509, 1.632, 8.042], [0.165, 5.027, 10.555], [7.391, 7.242, 7.495], [4.451, 6.279, 6.436], [3.408, 6.622, 1.695], [0.692, 0.767, 7.332], [9.871, 7.774, 5.807], [2.923, 3.996, 3.673], [9.883, 2.796, 0.522], [9.856, 6.025, 8.181], [0.902, 2.471, 5.361], [9.534, 0.654, 9.3], [6.094, 0.025, 4.924], [1.409, 6.977, 4.997], [9.302, 6.461, 3.382], [7.807, 6.913, 10.09]]}}, "structure_relaxed_by_dft": {"cubic_cell_side_angstrom": 10.73, "positions_angstrom": {"Ga": [[3.421, 2.462, 2.605], [6.932, 6.301, 0.858], [4.833, 7.71, 2.217], [10.054, 3.684, 9.592], [0.209, 10.115, 8.49], [0.621, 6.25, 9.229], [7.997, 10.616, 4.773], [2.738, 0.303, 0.262], [8.848, 4.806, 4.3], [9.419, 1.736, 2.964], [0.535, 0.637, 5.5], [0.012, 6.278, 6.465], [5.144, 9.196, 5.047], [3.364, 9.721, 7.881], [8.082, 0.645, 8.13], [3.319, 5.534, 7.585], [1.91, 8.497, 5.886], [2.653, 3.175, 5.285], [5.617, 9.444, 10.31], [4.179, 4.441, 10.501], [8.536, 9.927, 1.942], [3.347, 7.562, 10.495], [10.069, 4.576, 1.528], [5.183, 1.584, 9.307], [5.453, 1.737, 4.5], [7.385, 3.664, 0.176], [7.051, 3.091, 6.93], [6.235, 6.272, 6.282], [7.709, 7.37, 3.94], [8.412, 8.645, 9.857], [8.628, 8.42, 6.95], [10.353, 3.07, 6.599], [6.288, 0.975, 1.507], [10.619, 1.098, 0.077], [0.566, 8.675, 0.677], [2.514, 5.159, 2.281], [7.978, 5.773, 8.543], [0.277, 7.047, 3.501]], "In": [[2.276, 2.291, 8.368], [2.389, 9.802, 2.951]], "O": [[9.584, 3.537, 3.147], [8.757, 2.299, 7.042], [8.36, 9.151, 3.631], [9.367, 8.743, 0.715], [3.706, 0.746, 8.204], [3.602, 1.715, 4.647], [6.77, 9.936, 1.174], [10.073, 0.438, 1.773], [1.449, 9.962, 4.797], [4.132, 3.073, 9.315], [10.061, 4.698, 5.717], [1.421, 7.463, 10.321], [6.708, 4.801, 7.472], [6.449, 7.971, 5.226], [4.251, 8.944, 3.426], [0.734, 5.519, 2.428], [2.972, 3.768, 6.965], [2.85, 9.249, 0.919], [0.843, 10.151, 10.3], [0.753, 8.509, 2.505], [7.112, 9.813, 9.213], [0.464, 3.412, 8.215], [3.478, 5.84, 9.494], [6.53, 7.026, 2.504], [5.271, 7.77, 0.399], [9.687, 8.713, 8.514], [4.675, 0.394, 10.727], [8.278, 4.039, 9.33], [1.673, 1.713, 10.294], [7.733, 0.952, 2.83], [8.298, 10.219, 6.614], [7.345, 5.664, 4.841], [8.217, 4.895, 1.316], [3.71, 9.112, 6.16], [9.634, 0.853, 4.615], [5.217, 1.961, 2.62], [3.175, 3.794, 1.191], [6.667, 2.019, 0.03], [5.903, 4.852, 0.248], [4.144, 8.782, 9.213], [2.468, 0.961, 2.062], [6.599, 2.913, 5.186], [1.552, 6.197, 7.597], [1.612, 9.042, 7.654], [6.488, 1.621, 8.006], [0.14, 5.045, 10.553], [7.357, 7.244, 7.516], [4.423, 6.298, 6.416], [3.413, 6.627, 1.687], [0.704, 0.775, 7.331], [9.83, 7.742, 5.779], [2.935, 4.012, 3.677], [9.856, 2.797, 0.521], [9.823, 5.995, 8.164], [0.919, 2.468, 5.349], [9.53, 0.632, 9.3], [6.109, 0.044, 4.914], [1.406, 6.95, 4.996], [9.282, 6.434, 3.369], [7.807, 6.902, 10.093]]}}, "run_times": ["melt and quench on the learned potential PET-MAD-S 1.6 (with VASP's single points, to correct its pressure), 6 runs (100 atoms): 2,442 to 5,435 s each on 16 vCPUs (AMD EPYC, Intel Xeon).", "r²SCAN+rVV10 relaxation in VASP, 6 runs (100 atoms): 618 to 6,853 s each on 16 vCPUs (AMD EPYC).", "r²SCAN response to a field in VASP, 4 runs (100 atoms): 1,347 to 3,016 s each on 16 vCPUs (AMD EPYC, Intel Xeon).", "r²SCAN+rVV10 force constants in VASP, 4 runs (100 atoms): 1,386 to 2,170 s each on 16 vCPUs (AMD EPYC).", "r²SCAN+rVV10 elastic constants in VASP, 6 runs (100 atoms): 1,715 to 3,719 s each on 16 vCPUs (AMD EPYC, Intel Xeon).", "HSE06 levels in VASP, 4 runs (100 atoms): 387 to 572 s each on 16 vCPUs (AMD EPYC).", "r²SCAN optical spectrum in VASP, 4 runs (100 atoms): 1,150 to 2,207 s each on 16 vCPUs (AMD EPYC, Intel Xeon)."]}